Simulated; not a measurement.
{"formula": "Na3Rh2PuS6", "space_group": "C2/m", "property": "refractive index and optical absorption", "method": {"name": "r²SCAN by independent particles, moved to HSE06's gap, without excitons, local fields, phonons or spin–orbit coupling", "program": "dft", "known_error": "In our test on PbTe, whose gap spin–orbit coupling nearly closes, this method falsely made it a solar cell of 28% efficiency."}, "notes": ["Spin–orbit coupling, which is left out, splits a partly filled f shell, and may change the gap and this spectrum markedly.", "The onsets share the error of HSE06's gap. We have no test on such magnets, and in our tests on four magnetic dioxides of actinides HSE06 missed the measured gap by 0.3 eV on average.", "The remaining notes are on the crystal's structure and ground state.", "A partly filled 5f shell has several states in r²SCAN, and a calculation can end in one that is up to 0.1 eV per atom above the lowest, with another gap and another ranking of the magnetic orders.", "r²SCAN puts the filled 5f levels of plutonium too high and the empty ones too low, so the real gap may be much wider than r²SCAN's.", "With spin–orbit coupling a gap in r²SCAN is usually too narrow, so it needn't be nearer the real one than the gap without.", "r²SCAN can choose the wrong magnetic order, or give one to a crystal that really has none."], "caution": "Some of these results are doubtful; see the notes after them.", "structure": {"cell": {"a": 6.292, "b": 10.902, "c": 7.04, "beta": 107.7}, "sites": [["Na", "2a", 0, 0, 0], ["Na", "4g", 0, 0.3412, 0], ["Rh", "4h", 0, 0.167, 0.5], ["Pu", "2d", 0, 0.5, 0.5], ["S", "4i", 0.2011, 0, 0.7096], ["S", "8j", 0.244, 0.1854, 0.2908]], "relaxed_in": "r²SCAN", "starting_structure": "a calculated one from the Alexandria database"}, "values": {"refractive_index_at_long_wavelengths": 2.87, "electronic_permittivity": 8.23, "refractive_index_at_589_nm": 2.81, "refractive_index_at_589_nm_by_polarisation": {"at 43° from b": 2.69, "at 24° from c": 2.72, "at 36° from a": 3.05}, "birefringence_at_long_wavelengths": 0.568, "birefringence_at_589_nm": 0.367, "abbe_number": null, "onset_of_direct_absorption_at_1_per_μm_eV": 1.76, "onset_above_band_gap_eV": 0.12, "onset_of_direct_absorption_at_10_per_μm_eV": 1.84, "direct_absorption_at_589_nm_per_μm": 20, "efficiency_of_an_ideal_solar_cell_0.5_μm_thick_by_direct_absorption_percent": 25.5}, "ground_state": {"method": "r²SCAN", "program": "dft", "energy_above_hull_meV_per_atom": 43, "magnetic_order": "antiferromagnetic"}, "notes_on_the_results": {"notes": ["Spin–orbit coupling takes much of r²SCAN's gap, so this spectrum, which lacks it, may be far from the real one.", "Every transition is moved up by 1.41 eV, which makes the least direct gap 1.76 eV, as in HSE06. The band gap in HSE06 is 1.65 eV, and without phonons nothing is absorbed between the two.", "The transition across r²SCAN's least direct gap is weak: its Kane energy 2|p|²/m is 0.09 eV, as a mean over polarisations. No transition at that point up to 3.0 eV higher has a mean Kane energy of 1 eV. But absorption is strong just above that gap, so the transition across the least direct gap doesn't describe the edge.", "Some polarisation reaches 1 per μm at 1.76 eV, and at 1.85 eV all of them do, a spread of 0.08 eV. The first polarisation lies at 35° from b and the last nearly perpendicular to the ab plane, 90° apart.", "Up to 9 eV, the mean ε₂, smoothed by 0.1 eV, has peaks of 6.8 at 2.0 eV, 4.8 at 3.1 eV, 12 at 5.0 eV and 6.4 at 7.5 eV.", "Light of 589 nm lies above the direct gap, so the index there is the real part of a complex one, which we haven't tested and which can change fast with the wavelength. The mean index doesn't rise from 656 nm to 486, where it is 3.86 and 2.85, so it has no Abbe number.", "Sunlight (AM1.5G) offers 24.2 mA/cm² above the band gap of 1.65 eV, of which a film 500 nm thick on a mirror, with no reflection at its front, absorbs 20.6 by direct transitions. With only the radiative loss of a perfect absorber with that gap, a film's efficiency would be 25.5%. That is as uncertain as the absorption near the edge.", "The shift exceeds the gap that it corrects, so the strength of the absorption near the edge is uncertain. Where that absorption is strong, the index is uncertain too, even at long wavelengths. In a magnet one shift for all transitions is crude, and those within an ion's own shell, which colour many such crystals, are missing. With Pu, spin–orbit coupling could lower the edge by anything from almost nothing to about 1.2 eV, and no value from this spectrum is corrected for that. If p, d or f levels of Pu form a band edge, spin–orbit coupling mixes them, which can brighten a weak or forbidden transition, though not one that parity forbids, and can shrink the spread between polarisations. r²SCAN misplaces the f levels of Pu, so the transitions from or to them are unreliable.", "The remaining notes are on the crystal's structure and ground state.", "The ground state's moments on plutonium are the spins alone, without the orbital moments that spin–orbit coupling brings. The real moments on plutonium, and their order, may be quite different, or they may vanish."]}, "run_times": {"this_property": ["HSE06 single point with band energies, 2 runs (24 atoms, 18 k-points, bands at 12 k-points, spin-polarised): 55 min to 1.9 h each on 16 vCPUs (Intel Xeon).", "PBEsol+U single point, 2 runs (24 atoms, 8 k-points, spin-polarised): 41 to 68 s each on 4 vCPUs (Intel Xeon).", "PBEsol+U single point (24 atoms, 8 k-points, spin-polarised): 86 s on 16 vCPUs (Intel Xeon).", "PBEsol+U search for the lowest filling of the orbitals (24 atoms, 8 k-points, spin-polarised, light settings): 8.6 min on 4 vCPUs (Intel Xeon).", "r²SCAN single point with independent-particle optics, 2 runs (24 atoms, 224 k-points, spin-polarised): 7.0 min (1 k-point for the optics, 73 empty bands) and 2.1 h (134 empty bands, k·p interpolation between the k-points) on 16 vCPUs (Intel Xeon).", "Together these used 82 vCPU-hours."]}}